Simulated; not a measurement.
{"formula": "GeO", "space_group": "Pca2_1", "property": "Seebeck coefficient against doping and temperature", "of": {"carriers": "holes"}, "method": {"name": "Boltzmann equation at a constant relaxation time, on r²SCAN's bands with spin–orbit coupling and without rVV10", "program": "The DFT code and BoltzTraP2 26.3.1"}, "notes": ["BoltzTraP2 interpolated the bands from 476 k-points that symmetry leaves distinct, and misses further points near the edges by about 1 meV.", "Each mass is that of one parabolic band with as many holes and the same conductivity or Seebeck coefficient.", "The values without an axis are for grains of all orientations side by side.", "While one sign of carrier conducts, the coefficient depends on how the relaxation time changes with energy, and not on its length. The second set of values has scattering in proportion to the density of states, which in doped crystals missed measurements by more, nearly always falling short, and sometimes had the wrong sign.", "The highest power factor is sought among the dopings of 10¹⁷ to 10²¹ per cm³ that give the coefficient the carriers' own sign, and leave the Fermi level within 0.5 eV of the gap.", "Doping only moves the Fermi level in the static crystal's bands, which is crude at 10²¹ per cm³. Phonon drag and polarons are left out, and whether the crystal can be so doped or so heated isn't calculated.", "The remaining notes are on the crystal's structure and ground state.", "The gap in r²SCAN+rVV10 is typically 20 to 30% too narrow, by our tests."], "caution": "Some of these results are doubtful; see the notes after them.", "values": {"net_doping_per_cm3": [1e+18, 1e+19, 1e+20, 1e+21], "seebeck_coefficient_microvolt_per_K": {"300 K": [509, 313, 131, 30], "600 K": [592, 394, 202, 59], "900 K": [641, 443, 248, 86]}, "seebeck_coefficient_with_scattering_by_density_of_states_microvolt_per_K": {"300 K": [470, 275, 104, 17], "600 K": [554, 357, 169, 35], "900 K": [601, 403, 210, 53]}, "seebeck_coefficient_by_axis_microvolt_per_K": {"a": {"300 K": [524, 327, 142, 33], "600 K": [606, 408, 215, 65], "900 K": [655, 456, 261, 94]}, "b": {"300 K": [506, 309, 128, 28], "600 K": [588, 390, 199, 56], "900 K": [636, 438, 244, 81]}, "c": {"300 K": [507, 311, 130, 30], "600 K": [591, 393, 202, 60], "900 K": [641, 443, 248, 88]}}, "conductivity_over_relaxation_time_1e18_per_ohm_m_s": {"300 K": [0.029, 0.3, 3.0, 29], "600 K": [0.03, 0.3, 3.0, 29], "900 K": [0.03, 0.3, 3.0, 28]}, "conductivity_over_relaxation_time_by_axis_1e18_per_ohm_m_s": {"a": {"300 K": [0.015, 0.15, 1.6, 19], "600 K": [0.017, 0.17, 1.7, 19], "900 K": [0.018, 0.18, 1.8, 19]}, "b": {"300 K": [0.051, 0.51, 5.1, 46], "600 K": [0.051, 0.51, 5.0, 46], "900 K": [0.049, 0.49, 4.9, 45]}, "c": {"300 K": [0.022, 0.23, 2.3, 22], "600 K": [0.022, 0.23, 2.2, 22], "900 K": [0.022, 0.22, 2.2, 21]}}, "fermi_level_below_the_valence_band_top_eV": {"300 K": [-0.09, -0.03, 0.06, 0.34], "600 K": [-0.23, -0.11, 0.03, 0.33], "900 K": [-0.39, -0.21, -0.01, 0.32]}, "conductivity_mass_in_electron_masses": {"300 K": [0.96, 0.95, 0.94, 0.97], "600 K": [0.94, 0.94, 0.94, 0.98], "900 K": [0.95, 0.95, 0.95, 0.99]}, "seebeck_mass_in_electron_masses": {"300 K": [1.1, 1.1, 1.1, 0.99], "600 K": [1.1, 1.1, 1.1, 1.0], "900 K": [1.0, 1.0, 1.0, 1.0]}, "highest_power_factor_over_relaxation_time_1e10_W_per_m_K2_s": {"300 K": 5.2, "600 K": 14, "900 K": 24}, "doping_at_that_power_factor_per_cm3": {"300 K": 9e+19, "600 K": 2e+20, "900 K": 4e+20}, "seebeck_coefficient_at_that_power_factor_microvolt_per_K": {"300 K": 139, "600 K": 139, "900 K": 142}, "gap_of_these_bands_eV": 2.21}, "structure": {"cell": {"a": 5.054, "b": 5.268, "c": 4.739}, "sites": [["Ge", "4a", 0.0372, 0.22, 0], ["O", "4a", 0.1232, 0.0951, 0.369]], "relaxed_in": "r²SCAN+rVV10", "starting_structure": "a guess, made by putting other elements into another crystal's structure, and relaxing or resizing it with learned potentials"}, "ground_state": {"method": "r²SCAN+rVV10", "program": "dft", "energy_above_hull_meV_per_atom": 170, "magnetic_order": "none"}, "notes_on_the_results": {"notes": ["The bands have a gap of 2.21 eV, against a gap of 2.22 eV without spin–orbit coupling.", "Within 0.3 eV of their top, the valence bands have maxima at Γ (one valley)."], "on_the_method": {"known_error": "In our only tests with gaps over 1 eV in r²SCAN, on three oxides and TiCoSb, whose gaps reach 2.2 eV, it fell short of all 14 measured coefficients, typically by a third."}}, "run_times": {"this_property": ["r²SCAN single point, 2 runs (8 atoms): 8 s (96 k-points) and 16 s (300 k-points) on 4 vCPUs (AMD EPYC).", "r²SCAN single point with band energies, 2 runs (8 atoms, 96 k-points): 10 s (bands at 21 k-points) and 19 s (bands at 114 k-points) on 4 vCPUs (AMD EPYC).", "r²SCAN+SOC single point with band energies, 3 runs (8 atoms, 96 k-points): from 16 s (bands at 63 k-points) to 60 s (bands at 242 k-points) on 16 vCPUs (AMD EPYC), summing to 1.9 min.", "BoltzTraP2, band interpolation and Boltzmann transport (8 atoms, 12 bands, 476 irreducible k-points): 9 s on 4 vCPUs (AMD EPYC).", "BoltzTraP2, band interpolation and search for valleys (8 atoms, 12 bands, 476 irreducible k-points): 6 s on 4 vCPUs (AMD EPYC).", "Together these used 34 vCPU-minutes."]}}